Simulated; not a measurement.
{"formula": "Ba2CrUS6", "space_group": "C2/m", "property": "magnetic ground state among collinear orders", "method": {"name": "r²SCAN", "program": "dft", "known_error": "On compounds of Ce, Yb and the actinides in our tests, it told rightly whether a magnet has a net moment or is an antiferromagnet in 29 of 41, and gave moments to 30 of 43 that have no magnetic order. Its competing phases and elements may have used any of our builds. Put on one zero, their energies agreed within 0.13 meV per atom in nine of ten, but about one magnetic run in fifty ended in another state."}, "notes": ["The moments are spins alone, and a site's is that within a sphere whose radius is about 0.4 of its atom's shortest bond.", "A label such as S1 counts that element's sites, in the structure's order.", "The values with spin–orbit coupling rest on a further run, with no atom moved and the spins started along c. All the others leave it out. A small change in an actinide's spin doesn't show that the coupling matters little.", "A partly filled 5f shell has several states in r²SCAN, and a calculation can end in one that is up to 0.1 eV per atom above the lowest, with another gap and another ranking of the magnetic orders.", "The moments on uranium are the spins alone, without the orbital moment, which opposes the spin and is usually as large or larger. The real moments on uranium, and their order, may be quite different, or they may vanish.", "r²SCAN puts the filled 5f levels of uranium too high and the empty ones too low, so the real gap may be much wider than r²SCAN's."], "caution": "Some of these results are doubtful; see the notes after them.", "values": {"magnetic_order": "antiferromagnetic", "kind_of_order_is_decided_in_this_method": true, "net_moment_μB_per_formula_unit": 0.0, "site_moments_μB": {"Cr": [2.67, -2.67], "U": [1.14, -1.14], "S1": [0.05, -0.05]}, "with_spin_orbit": {"sizes_of_spin_moments_μB": {"Cr": 2.67, "U": 1.04}}, "without_it_on_the_same_k_points": {"sizes_of_spin_moments_μB": {"Cr": 2.67, "U": 1.14}}, "list_of_orders": [{"order": "the ground state's order (spins opposed in none of the Cr–U pairs at 4.92 Å, all at 4.96 Å, none of the Cr–Cr pairs at 6.96 Å, all at 6.98 Å and all at 7.00 Å)", "energy_meV_per_magnetic_atom": -14.5}, {"order": "spins opposed in all of the Cr–U pairs at 4.92 Å, half at 4.96 Å, all of the Cr–Cr pairs at 6.96 Å, half at 6.98 Å and half at 7.00 Å", "energy_meV_per_magnetic_atom": -13.6}, {"order": "spins opposed in half of the Cr–U pairs at 4.92 Å, half at 4.96 Å, all of the Cr–Cr pairs at 6.96 Å, half at 6.98 Å and half at 7.00 Å", "energy_meV_per_magnetic_atom": -12.6}, {"order": "Cr opposed to U (spins opposed in all of the Cr–U pairs at 4.92 Å, all at 4.96 Å, none of the Cr–Cr pairs at 6.96 Å, none at 6.98 Å and none at 7.00 Å)", "energy_meV_per_magnetic_atom": -7.4}, {"order": "parallel spins", "energy_meV_per_magnetic_atom": 0}]}, "structure": {"cell": {"a": 12.103, "b": 6.956, "c": 7.084, "beta": 125.58}, "sites": [["Ba", "4i", 0.2522, 0, 0.7552], ["Cr", "2a", 0, 0, 0], ["U", "2d", 0, 0.5, 0.5], ["S", "4i", 0.2406, 0, 0.2958], ["S", "8j", 0.0289, 0.2412, 0.7881]], "relaxed_in": "r²SCAN", "starting_structure": "a calculated one from the Alexandria database"}, "ground_state": {"method": "r²SCAN", "program": "dft", "energy_above_hull_meV_per_atom": 0}, "notes_on_the_results": {"notes": ["By their coarse meshes of k-points, the list's energies can be several meV off.", "Spins are parallel out to 4.92 Å, and opposed in all of the Cr–U pairs at 4.96 Å and in none of the Cr–Cr pairs at 6.96 Å. The spins form alternating (1 0 −1) layers, 3.5 Å apart. The pairs that S bridges at over 140° are Cr–S–U at 4.92 Å (162°), all parallel; and Cr–S–U at 4.96 Å (167°), all opposed.", "This is the lowest state found from ten collinear starts. The list's distances and energies, per Cr or U atom, are from rougher runs with fewer k-points, on the structure relaxed from parallel spins. With the full k-points, and relaxed only where that promised a gain, this state lies 14.6 meV per Cr or U atom below parallel spins. Relaxing this order promised next to no gain, so its structure is the one to which the parallel start relaxed. The list leaves out further states, from −12.4 up."]}}